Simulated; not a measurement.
{"material": "amorphous Zr₀.₇Si₀.₃O₁.₂₂N₀.₅₂ on Ge", "family": "amorphous insulators on silicon, germanium and other cubic channels", "design": {"channel": "Ge", "host": "Zr", "guest": "Si", "share": 0.3, "nitrogen": 0.3}, "what": "one cell of amorphous Zr₀.₇Si₀.₃O₁.₂₂N₀.₅₂", "formula": "Zr27N20O48Si12", "method": "Quenched from the melt with the learned potential PET-MAD, which also gave the vibrations, and relaxed with its cell in r²SCAN (our DFT code). The gap with vibrations is from one snapshot, so its difference from the gap at rest is noisy. A gap is at Γ. It passes over one filled level for every 20 anions, and up to as many empty ones that are spread over fewer than ten atoms. The optical permittivity is from r²SCAN in VASP.", "check_against_measurements": {"summary": "This method failed its check, against internal photoemission from one group on 12 channels and photoemission from seven groups on silicon. Between channels, a change in the insulator's conduction edge over the channel's valence edge was 0.68 eV off (root mean square), where 0.5 was allowed and predicting no change gives 0.70. A change of insulator was 0.69 eV off for electrons, against 0.64, and 0.87 for holes, against 0.92. Without silica, both were about twice as far off as predicting no change. Against internal photoemission, the conduction edges of insulators other than silica lay 0.5 eV too low on silicon, on average, and 0.5 eV too high on germanium. Barriers for holes were 0.7 eV too high on average, and Al₂O₃'s and HfO₂'s on silicon 0.9 to 2.3 eV too high. Nine of the alloy channels weren't compared, SiGe among them. The channel's gap, which the barrier for electrons subtracts, is unchecked, as are the density, the permittivity and the bonds.", "properties": {}}, "caveats": ["By our own rule, a cell is partly crystallised if its cations' strongest Bragg peak is over half a perfect crystal's. Glassy ones have 0.15 to 0.4 of it, and some lie between.", "The hybrid's gaps of these glasses can miss those of real films by about 2 eV either way. Silica's is 9.9 eV against a measured 8.9 (Afanas'ev and Stesmans, 2000)."], "quench_ps": 14.4, "partly_crystallised": false, "density_g_cm3": 4.559, "optical_permittivity_zz": 4.569, "gap_ev": {"r2scan": 3.224, "hse06": 4.062, "dielectric_dependent_pbe0": 4.563, "dielectric_dependent_pbe0_with_vibrations": 4.181}, "cations": {"Si": {"anions_around": 4.0, "median_bond_angstrom": 1.663}, "Zr": {"anions_around": 6.37, "median_bond_angstrom": 2.167}}, "largest_force_left_ev_angstrom": 0.055, "structure_from_learned_potential": {"lattice_angstrom": [[11.178, 0.0, 0.0], [0.0, 11.178, 0.0], [0.0, 0.0, 11.178]], "sites_fractional": [["Zr", 0.6804, 0.8966, 0.1253], ["Si", 0.5977, 0.7332, 0.3841], ["Zr", 0.9711, 0.8615, 0.2339], ["O", 0.142, 0.9543, 0.6], ["Si", 0.173, 0.7918, 0.983], ["O", 0.3512, 0.3017, 0.0216], ["Si", 0.4651, 0.4426, 0.6286], ["Zr", 0.1594, 0.6301, 0.188], ["O", 0.8397, 0.0016, 0.2133], ["N", 0.1017, 0.5522, 0.8032], ["O", 0.0122, 0.2996, 0.9289], ["Zr", 0.7802, 0.8085, 0.6029], ["Zr", 0.757, 0.1668, 0.2298], ["O", 0.519, 0.0589, 0.4048], ["O", 0.9333, 0.3016, 0.6871], ["N", 0.797, 0.4088, 0.8914], ["O", 0.421, 0.2126, 0.2708], ["N", 0.5502, 0.3893, 0.7469], ["Si", 0.2273, 0.0689, 0.6395], ["Zr", 0.2791, 0.33, 0.1867], ["Si", 0.1844, 0.433, 0.4315], ["Zr", 0.5573, 0.1635, 0.011], ["O", 0.8773, 0.4829, 0.3911], ["O", 0.632, 0.5813, 0.8971], ["Zr", 0.4821, 0.7435, 0.658], ["N", 0.7496, 0.2222, 0.0531], ["O", 0.4689, 0.6636, 0.3746], ["Si", 0.3327, 0.6732, 0.421], ["Zr", 0.0371, 0.2038, 0.0837], ["O", 0.7461, 0.433, 0.6055], ["N", 0.6243, 0.9952, 0.9423], ["Zr", 0.9336, 0.4372, 0.2263], ["N", 0.0801, 0.9495, 0.3608], ["N", 0.8761, 0.054, 0.861], ["O", 0.1902, 0.6526, 0.0099], ["O", 0.9916, 0.5662, 0.1001], ["Zr", 0.2376, 0.002, 0.1024], ["O", 0.2483, 0.7365, 0.3213], ["Zr", 0.2458, 0.9284, 0.4217], ["Zr", 0.4367, 0.957, 0.8616], ["O", 0.1029, 0.366, 0.1271], ["O", 0.8376, 0.7922, 0.1139], ["O", 0.8672, 0.641, 0.6229], ["N", 0.9378, 0.8792, 0.6796], ["Zr", 0.6988, 0.4435, 0.4409], ["Zr", 0.744, 0.5361, 0.7516], ["O", 0.4218, 0.5892, 0.9776], ["N", 0.4009, 0.5718, 0.6829], ["N", 0.4576, 0.1748, 0.8366], ["O", 0.925, 0.2536, 0.2255], ["Zr", 0.9968, 0.4911, 0.9306], ["O", 0.0919, 0.8236, 0.8643], ["O", 0.6875, 0.1735, 0.7927], ["O", 0.6514, 0.6855, 0.6828], ["N", 0.6149, 0.7453, 0.0493], ["O", 0.2818, 0.0244, 0.7714], ["O", 0.5228, 0.4323, 0.4939], ["N", 0.8786, 0.6337, 0.8698], ["O", 0.7001, 0.9417, 0.7187], ["O", 0.3523, 0.3481, 0.6049], ["Zr", 0.2672, 0.1974, 0.8688], ["O", 0.6994, 0.2886, 0.3462], ["O", 0.8913, 0.8023, 0.4478], ["Zr", 0.9685, 0.6311, 0.4574], ["Zr", 0.4363, 0.4307, 0.9026], ["Zr", 0.0402, 0.996, 0.8048], ["N", 0.1318, 0.0828, 0.9642], ["O", 0.353, 0.982, 0.2631], ["O", 0.5927, 0.8172, 0.5094], ["O", 0.2646, 0.3286, 0.3744], ["O", 0.5777, 0.3584, 0.0046], ["O", 0.3884, 0.0635, 0.0181], ["Si", 0.7272, 0.0255, 0.8339], ["Zr", 0.4142, 0.2315, 0.47], ["Zr", 0.6004, 0.0159, 0.5606], ["Zr", 0.8624, 0.2476, 0.8344], ["O", 0.1829, 0.1584, 0.1838], ["N", 0.5893, 0.0681, 0.1767], ["O", 0.2886, 0.5058, 0.1972], ["O", 0.2778, 0.5448, 0.4682], ["N", 0.1168, 0.8492, 0.1154], ["N", 0.1362, 0.1735, 0.7082], ["O", 0.0942, 0.4998, 0.337], ["O", 0.2763, 0.3785, 0.8222], ["N", 0.7747, 0.4741, 0.1285], ["Zr", 0.0052, 0.7013, 0.7404], ["Si", 0.471, 0.0732, 0.269], ["Si", 0.5317, 0.678, 0.9467], ["Zr", 0.9672, 0.9805, 0.5097], ["N", 0.5503, 0.1865, 0.5956], ["O", 0.0978, 0.6505, 0.5816], ["O", 0.0072, 0.6941, 0.2882], ["O", 0.2979, 0.8673, 0.9669], ["N", 0.3032, 0.0904, 0.5127], ["O", 0.6929, 0.628, 0.4059], ["Si", 0.0481, 0.2593, 0.6083], ["Si", 0.5563, 0.2347, 0.7368], ["N", 0.1141, 0.3875, 0.5561], ["O", 0.4731, 0.9307, 0.6795], ["Si", 0.7254, 0.3723, 0.0254], ["O", 0.3362, 0.7792, 0.5232], ["Zr", 0.7773, 0.642, 0.0314], ["Zr", 0.2192, 0.4965, 0.6783], ["O", 0.776, 0.9924, 0.5104], ["O", 0.6251, 0.8296, 0.2825], ["O", 0.9973, 0.1583, 0.5158], ["O", 0.4822, 0.7729, 0.844]]}, "structure_after_r2scan": {"lattice_angstrom": [[11.276, -0.208, -0.174], [-0.208, 10.989, 0.289], [-0.174, 0.289, 11.326]], "sites_fractional": [["Zr", 0.68, 0.8896, 0.1275], ["Si", 0.5951, 0.7336, 0.393], ["Zr", 0.9751, 0.8646, 0.2304], ["O", 0.147, 0.935, 0.5821], ["Si", 0.1676, 0.7897, 0.99], ["O", 0.3533, 0.3003, 0.0146], ["Si", 0.4631, 0.4428, 0.623], ["Zr", 0.1495, 0.622, 0.2029], ["O", 0.8393, 0.001, 0.2137], ["N", 0.1196, 0.563, 0.8033], ["O", 0.0054, 0.3148, 0.9271], ["Zr", 0.778, 0.8192, 0.6111], ["Zr", 0.7616, 0.1633, 0.2234], ["O", 0.5191, 0.0638, 0.4091], ["O", 0.9342, 0.2809, 0.6846], ["N", 0.7801, 0.402, 0.8827], ["O", 0.4315, 0.2251, 0.2728], ["N", 0.552, 0.392, 0.7411], ["Si", 0.2231, 0.0518, 0.6375], ["Zr", 0.2965, 0.3428, 0.1801], ["Si", 0.1789, 0.4222, 0.4259], ["Zr", 0.556, 0.1595, 0.0081], ["O", 0.8709, 0.4958, 0.3994], ["O", 0.6417, 0.5887, 0.8971], ["Zr", 0.4823, 0.7448, 0.6602], ["N", 0.7425, 0.2185, 0.0505], ["O", 0.4652, 0.6635, 0.3813], ["Si", 0.3304, 0.6746, 0.4206], ["Zr", 0.0558, 0.2194, 0.0793], ["O", 0.7536, 0.4323, 0.6122], ["N", 0.6178, 0.9898, 0.9459], ["Zr", 0.9015, 0.4307, 0.2414], ["N", 0.0788, 0.9573, 0.3548], ["N", 0.868, 0.0549, 0.8738], ["O", 0.1667, 0.6434, 0.0186], ["O", 0.9785, 0.5615, 0.1207], ["Zr", 0.242, 0.0042, 0.1026], ["O", 0.2469, 0.7425, 0.3209], ["Zr", 0.2423, 0.9285, 0.4197], ["Zr", 0.4332, 0.9488, 0.8625], ["O", 0.1351, 0.3833, 0.0932], ["O", 0.8386, 0.7935, 0.117], ["O", 0.8648, 0.6514, 0.6348], ["N", 0.9415, 0.8916, 0.6829], ["Zr", 0.6988, 0.4387, 0.4516], ["Zr", 0.7442, 0.5366, 0.7534], ["O", 0.4281, 0.575, 0.9747], ["N", 0.3991, 0.5671, 0.6795], ["N", 0.4581, 0.171, 0.8304], ["O", 0.9353, 0.257, 0.2053], ["Zr", 0.035, 0.5032, 0.9488], ["O", 0.0878, 0.827, 0.8711], ["O", 0.6843, 0.1702, 0.7907], ["O", 0.6492, 0.6885, 0.6857], ["N", 0.6208, 0.7362, 0.0541], ["O", 0.2793, 0.0101, 0.7701], ["O", 0.5239, 0.4393, 0.4929], ["N", 0.8971, 0.6267, 0.8766], ["O", 0.7009, 0.9405, 0.7265], ["O", 0.3532, 0.3436, 0.5983], ["Zr", 0.2711, 0.1881, 0.8613], ["O", 0.7412, 0.3082, 0.3302], ["O", 0.8836, 0.8131, 0.4537], ["Zr", 0.9532, 0.6435, 0.4678], ["Zr", 0.4345, 0.4255, 0.8877], ["Zr", 0.0249, 0.0013, 0.8172], ["N", 0.135, 0.0916, 0.9646], ["O", 0.3528, 0.9917, 0.2644], ["O", 0.5906, 0.8206, 0.5107], ["O", 0.2628, 0.326, 0.3695], ["O", 0.5723, 0.3543, 0.9956], ["O", 0.3852, 0.0589, 0.0089], ["Si", 0.7213, 0.0232, 0.841], ["Zr", 0.4085, 0.2321, 0.4691], ["Zr", 0.6018, 0.0224, 0.5647], ["Zr", 0.858, 0.2532, 0.8344], ["O", 0.1982, 0.1673, 0.1781], ["N", 0.5868, 0.0706, 0.18], ["O", 0.2927, 0.5193, 0.2112], ["O", 0.2648, 0.5443, 0.4651], ["N", 0.1171, 0.8484, 0.116], ["N", 0.1281, 0.1499, 0.7001], ["O", 0.0857, 0.4743, 0.3234], ["O", 0.2703, 0.3687, 0.8094], ["N", 0.7629, 0.4715, 0.1184], ["Zr", 0.0111, 0.7049, 0.7437], ["Si", 0.4747, 0.0816, 0.2726], ["Si", 0.5382, 0.6712, 0.9499], ["Zr", 0.9709, 0.9826, 0.504], ["N", 0.5549, 0.1944, 0.5916], ["O", 0.0903, 0.6496, 0.5819], ["O", 0.0105, 0.6992, 0.3046], ["O", 0.298, 0.856, 0.9754], ["N", 0.3035, 0.0872, 0.5171], ["O", 0.6897, 0.6288, 0.4217], ["Si", 0.0442, 0.2486, 0.6043], ["Si", 0.5575, 0.2355, 0.7325], ["N", 0.1143, 0.3803, 0.5548], ["O", 0.4748, 0.9325, 0.6816], ["Si", 0.7183, 0.3707, 0.0165], ["O", 0.3378, 0.7758, 0.5228], ["Zr", 0.7886, 0.6406, 0.0288], ["Zr", 0.2136, 0.5004, 0.6705], ["O", 0.7748, 0.9984, 0.5168], ["O", 0.6238, 0.8268, 0.2847], ["O", 0.9938, 0.1634, 0.4994], ["O", 0.4825, 0.7671, 0.846]]}, "run_times": ["r²SCAN and HSE06 on the channel's crystal in our DFT code (8 atoms): 44 s on 16 vCPUs (Intel Xeon).", "melt, quench and vibrations of the glass with PET-MAD, 6 runs (107 atoms): 1,400 to 2,606 s each on 4 vCPUs (AMD EPYC, Intel Xeon).", "r²SCAN relaxation of the glass in our DFT code, 6 runs (107 atoms): 253 to 746 s each on 16 vCPUs (AMD EPYC, Intel Xeon).", "levels of the glass in our DFT code, once with HSE06 and twice with dielectric-dependent PBE0, 6 runs (107 atoms): 296 to 709 s each on 16 vCPUs (Intel Xeon).", "melt and quench of the insulator on the channel with PET-MAD, 10 runs (239 atoms): 594 to 1,401 s each on 16 vCPUs (AMD EPYC, Intel Xeon).", "r²SCAN relaxation of the stack in our DFT code, 10 runs (239 atoms): 313 to 1,068 s each on 16 vCPUs (AMD EPYC, Intel Xeon)."]}